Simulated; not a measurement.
{"step": "CH3C(CH3)NCCH* → CH3C(CH2)NCCH* + H*", "face": "CoSi(100)", "about": "Part of a network of reactions for the thermal atomic layer deposition of CoSi on itself. The slab was cut from the crystal at rev-vdW-DF2's lattice (a = 4.419 Å), and is 7.5 Å thick, with its lowest 50% of atoms held and Co and Si outermost. In rev-vdW-DF2 it had the lowest surface energy, by only 1 to 3%, of 29 endings of 6 low-index faces that aren't polar, each in its smallest cell, at chemical potentials midway between those of the film's equilibria with its two neighbouring solids. In rev-vdW-DF2's tests of this slab with Cl, CO and an adatom, a finer k-mesh than the energies' moved an energy of adsorption by up to 0.008 eV (0.5%), a wider cell (where the site was the same) by 0.005 eV (0.3%), and more held layers by 0.01 eV (0.7%), where the percentages are of those energies' mean size. The clean slab has no moment in rev-vdW-DF2, but r²SCAN+rVV10 has a magnetic state that is 20 meV an atom lower, which isn't used.", "method": "Plane-wave PAW DFT in our DFT code. rev-vdW-DF2 made the structures and vibrations, from starts that learned potentials proposed, and r²SCAN+rVV10, optB88-vdW and RPBE are single points on those structures. optB88-vdW is close kin to rev-vdW-DF2, so their agreement shows little, and RPBE has no dispersion, so it binds large fragments too weakly. A star marks what is adsorbed. Each fragment is alone in its cell on a clean face, where a film that grows is crowded and rough. Energies are electronic, with no zero-point energy unless they say so. The slab is Co48Si48, with its lowest 48 atoms held, in a cell of 1.17 nm² by 25 Å, with a dipole correction. Its k-mesh is 2×2 shifted for structures and 3×3 for energies, which are extrapolated from a Gaussian smearing of 0.2 eV. Each energy had a search for lower electronic states. rev-vdW-DF2's also tested for a magnet, and the other methods have spin only where it found one. Wavenumbers are with the slab held still, so by the reduced mass the stretch of a bond to one of its atoms is too low, by up to about half where that atom is much the lighter. Reactants and products are each at their lowest found, and apart, from runs that aren't among those timed here. Free molecules and solids were relaxed in rev-vdW-DF2 too, in cells and meshes of their own, and each method has one cutoff for them and the slab. Atoms count as bonded within 1.22 times the sum of their covalent radii plus 0.1 Å, and hollows of different stacking aren't told apart.", "search": "The learned potential PET-MAD began 18 scans and 40 guesses with the bonds half made, and refined the lowest, which it also tried at 24 other places. Another learned potential climbed from 32 copies of the lowest tops. DFT tried 1 of the lowest paths, and a lower one may exist. Moves between sites and conformers are taken to be faster than the step. One calculator jumped between all these structures, which is the likely cause of any warning on its trajectory's energy.", "known_errors": ["Against 15 barriers of small molecules on Ru, Rh, Ir and NiAl, derived from measurements (three are those of functionals that match molecular beams, one of them RPBE), the mean absolute error was 0.41 eV (46% of the mean size) in rev-vdW-DF2, 0.50 (55%) in r²SCAN+rVV10, 0.35 (39%) in optB88-vdW and 0.16 (18%) in RPBE. On average rev-vdW-DF2 put the 7 from the gas 0.56 eV (77%) too low, the 5 splittings on the surface 0.29 eV (31%) too low and the 3 recombinations 0.28 eV (22%) too high. In rev-vdW-DF2, 29 differences between them of over 0.2 eV (0.87 on average) were 58% off, and 86% had the right sign. So rev-vdW-DF2 missed our pass mark (0.2 eV and 25%, with differences under 50% off and 85% right in sign). RPBE met it. Trends between faces are barely tested. No measured case had a halogen, a precursor or a large ligand, or was on Mo or a silicide.", "A random 162 steps were searched again on PET-MAD alone, about three times as hard and from another seed. In rev-vdW-DF2 its top was over 0.1 eV lower (about 14% of a typical barrier) in 24, and that much higher in 11. Only 10 of the lower ones were converged saddles that lead to the products, and those were at most 0.5 eV lower.", "As a test of the program alone, VASP made r²SCAN+rVV10 single points on the same structures for 1099 steps of smaller fragments without spin. Its barriers differed from our DFT code's by a mean 0.004 eV (0.6% of their mean size), and by at most 0.03."], "outcome": "The top is a saddle that was converged on DFT's forces, with a negative curvature along its mode. DFT relaxations from its two sides gave the structures before and after it. Those could stop at 0.05 eV/Å, so either may be a shelf and no true minimum.", "top_above_the_reactants_eV": {"rev-vdW-DF2": 0.41, "r²SCAN+rVV10": 0.25, "optB88-vdW": 0.58, "RPBE": 0.88, "range": "0.63 eV, 119% of their mean size (0.33 eV without RPBE)"}, "top_above_the_free_molecule_eV": {"rev-vdW-DF2": -2.23, "r²SCAN+rVV10": -2.59, "optB88-vdW": -2.0, "RPBE": -0.5, "range": "2.09 eV, 114% of their mean size (0.59 eV without RPBE)", "signs": "agree"}, "reaction_energy_eV": {"rev-vdW-DF2": -0.05, "r²SCAN+rVV10": -0.1, "optB88-vdW": -0.03, "RPBE": 0.16, "range": "0.26 eV, of values near zero (0.07 eV without RPBE)", "signs": "differ, but only by RPBE's"}, "rates": {"about": "By transition-state theory, at kT/h over the highest in free energy of the top and the two sides, with no tunnelling, diffusion or count of equivalent paths. Where two fragments meet, a constant is per site, and is to be multiplied by both coverages. The adsorbate's atoms vibrate harmonically on a rigid slab, with imaginary modes and those under 50 cm⁻¹ raised to that, which understates the entropy of what is loosely bound.", "°C": [200, 300, 400], "forward": {"rev-vdW-DF2_zero_point_change_to_the_top_eV": -0.15, "rev-vdW-DF2_prefactor_over_the_top_at_300_°C_per_s": "5.5e+11", "log10_rate_constant_per_s": {"rev-vdW-DF2": [9.0, 9.5, 9.8], "r²SCAN+rVV10": [10.6, 10.9, 11.0], "optB88-vdW": [7.1, 8.0, 8.6], "RPBE": [4.0, 5.4, 6.4], "range": [6.6, 5.5, 4.6], "range_without_RPBE": [3.5, 2.9, 2.4]}}, "backward": {"rev-vdW-DF2_zero_point_change_to_the_top_eV": -0.02, "rev-vdW-DF2_prefactor_over_the_top_at_300_°C_per_s": "2.8e+12", "log10_rate_constant_per_s": {"rev-vdW-DF2": [7.7, 8.5, 9.1], "r²SCAN+rVV10": [8.8, 9.5, 9.9], "optB88-vdW": [6.1, 7.2, 8.0], "RPBE": [4.9, 6.3, 7.2], "range": [3.9, 3.2, 2.7], "range_without_RPBE": [2.7, 2.3, 1.9]}}, "from_the_gas": {"about": "Of an ideal gas that is trapped at every collision, and then either leaves or takes this step, on 15 sites a nm².", "collisions_per_site_and_s_at_10_Pa": [9000.0, 8100.0, 7500.0], "log10_chance_per_collision": {"rev-vdW-DF2": [0.0, 0.0, 0.0], "r²SCAN+rVV10": [0.0, 0.0, 0.0], "optB88-vdW": [0.0, 0.0, 0.0], "RPBE": [-1.9, -2.9, -3.6], "range": [1.9, 2.9, 3.6], "range_without_RPBE": [0.0, 0.0, 0.0]}}}, "in_rev-vdW-DF2": {"apart": {"CH3C(CH3)NCCH*": "C to 1 Co and 1 Si (×2); N to 1 Si", "CH3C(CH2)NCCH*": "C to 1 Co and 1 Si; C to 1 Co (×2)", "H*": "H to 1 Co and 1 Si"}, "along_the_path": {"before": {"eV_against_the_top_on_the_structures_mesh": -0.31, "parting_C6–H7_Å": 1.16, "bonded": "C to 1 Co and 1 Si; C to 2 Co; N to 1 Si; C to 1 Co (×2); H to 1 Co"}, "top": {"eV_against_the_top_on_the_structures_mesh": 0.0, "parting_C6–H7_Å": 1.69, "bonded": "C to 1 Co and 1 Si; C to 2 Co; N to 1 Si; C to 1 Co (×2); H to 1 Co"}, "after": {"eV_against_the_top_on_the_structures_mesh": -0.18, "parting_C6–H7_Å": 2.47, "bonded": "C to 1 Co and 1 Si; C to 2 Co; N to 1 Si; C to 1 Co; H to 2 Co"}}, "at_the_top": {"bonds_to_the_slab_Å": {"C1–Si(s)": [1.88], "C1–Co(s)": [2.1], "C3–Co(s)": [1.93, 2.19], "N4–Si(s)": [1.89], "C5–Co(s)": [2.35], "C6–Co(s)": [2.14], "H7–Co(s)": [1.51]}, "own_bonds_Å": {"C1–C3": 1.41, "C3–N4": 1.42, "N4–C5": 1.4, "C5–C6": 1.42, "C5–C10": 1.5}, "bader_charge_e": -1.73, "bader_charges_e": {"C1": -0.78, "C3": 0.05, "N4": -1.33, "C5": 0.33, "C6": -0.1, "C10": 0.02}, "work_function_eV": {"clean": 4.79, "with_it": 4.2}, "d_band_centre_of_the_bonded_atoms_when_clean_eV": -1.15, "largest_move_of_a_slab_atom_Å": 0.23, "wavenumbers_cm-1": "558i 127 145 215 221 239 287 313 331 363 402 451 469 508 580 715 747 772 820 928 985 997 1040 1049 1068 1271 1294 1318 1355 1409 1430 1454 1914 2908 2961 3013 3025 3030 3087", "structure_Å": "C1 0.00 0.00 1.47; H2 -0.35 -0.01 2.51; C3 1.03 0.81 0.95; N4 1.97 1.71 1.52; C5 1.57 2.95 2.02; C6 2.56 3.96 2.20; H7 2.82 5.19 1.08; H8 3.61 3.65 2.27; H9 2.29 4.75 2.91; C10 0.24 3.08 2.68; H11 0.03 4.12 2.96; H12 0.25 2.47 3.61; H13 -0.59 2.70 2.06; Si(s) -0.03 -1.24 0.06; Co(s) -0.90 1.16 -0.03; Co(s) 1.53 0.39 -0.87; Si(s) 3.16 1.92 0.08; Co(s) 2.09 4.27 0.14"}}, "notes": ["No barrier was sought between the gas and its adsorbed state."], "run_times": ["a search for a fragment's poses with the learned potential PET-MAD (109 atoms): 1,161 s on 16 vCPUs (Intel Xeon).", "a search for a step's saddles with the learned potential PET-MAD (109 atoms): 915 s on 16 vCPUs (AMD EPYC).", "rev-vdW-DF2 search for a saddle and its ends in our DFT code, with the learned potential PET-MAD choosing the steps (109 atoms): 439 s on 16 vCPUs (AMD EPYC).", "rev-vdW-DF2 relaxation of a slab in our DFT code (96 atoms): 26 s on 16 vCPUs (AMD EPYC).", "rev-vdW-DF2 single point on a slab in our DFT code, with a search for lower electronic states, 3 runs (96 to 109 atoms): 18 to 843 s each on 16 vCPUs (AMD EPYC, Intel Xeon).", "r²SCAN+rVV10 single point on a slab in our DFT code, with a search for lower electronic states, 2 runs (96 to 109 atoms): 154 to 173 s each on 16 vCPUs (AMD EPYC).", "optB88-vdW single point on a slab in our DFT code, with a search for lower electronic states, 2 runs (96 to 109 atoms): 42 to 104 s each on 16 vCPUs (AMD EPYC, Intel Xeon).", "RPBE single point on a slab in our DFT code, with a search for lower electronic states, 2 runs (96 to 109 atoms): 36 to 129 s each on 16 vCPUs (AMD EPYC, Intel Xeon).", "searches for saddles and their ends with a learned potential, and not DFT (109 atoms): 11 s on one shared H100.", "rev-vdW-DF2 force constants of an adsorbate by finite differences in our DFT code, 3 runs (109 atoms): 669 to 1,829 s each on 16 vCPUs (Intel Xeon)."]}